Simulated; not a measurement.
{"formula": "Sc4NiCu2Al", "space_group": "R-3m", "property": "plasma frequency and Fermi velocity", "method": {"name": "r²SCAN", "program": "The DFT code and BoltzTraP2 26.3.1", "known_error": "In our tests on 28 metals, its plasma frequencies missed the measured ones by 13% in the median and were mostly too high, most of all in the magnets Fe and FeSn, at 1.7 and 2.6 times the measured."}, "notes": ["BoltzTraP2 interpolated the bands from 396 irreducible k-points. The sums over the Fermi surface are at 300 K, without spin–orbit coupling. The plasma frequency is Drude's, unscreened. All electrons are taken to have one mean free path λ, which isn't calculated. Correlations that make electrons heavier are left out."], "values": {"plasma_frequency_eV": 4.24, "rms_fermi_velocity_1e5_m_per_s": 4.09, "resistivity_times_mean_free_path_1e-16_ohm_m2": 11.8, "lowest_plasma_frequency_eV": 3.81, "highest_plasma_frequency_eV": 4.44, "resistivity_times_mean_free_path_along_best_axis_1e-16_ohm_m2": 10.8, "resistivity_times_mean_free_path_along_worst_axis_1e-16_ohm_m2": 14.2}, "structure": {"cell": {"a": 4.608, "c": 22.49}, "sites": [["Sc", "6c", 0, 0, 0.1172], ["Sc", "6c", 0, 0, 0.3692], ["Ni", "3a", 0, 0, 0], ["Cu", "6c", 0, 0, 0.2413], ["Al", "3b", 0, 0, 0.5]], "relaxed_in": "r²SCAN", "starting_structure": "a calculated one from the Alexandria database"}, "ground_state": {"method": "r²SCAN", "program": "dft", "energy_above_hull_meV_per_atom": 22, "magnetic_order": "none"}, "notes_on_the_results": {"notes": ["The plasma frequency is 4.44 eV in the ab plane and 3.81 along c, with a root mean square of 4.24. On their own k-mesh, these sums have 0.71 states per eV and atom at the Fermi level.", "The resistivity times λ is 10.8 × 10⁻¹⁶ Ω m² in the ab plane and 14.2 along c, with a harmonic mean of 11.8."]}, "run_times": {"this_property": ["r²SCAN single point with band energies, 2 runs (8 atoms, 392 k-points): 14 s (bands at 58 k-points) and 23 s (bands at 144 k-points) on 4 vCPUs (AMD EPYC).", "r²SCAN single point with band energies, 3 runs (8 atoms, 392 k-points): from 11 s (bands at 396 k-points) to 18 s (bands at 320 k-points) on 16 vCPUs (AMD EPYC), summing to 43 s.", "BoltzTraP2, band interpolation and Boltzmann transport, 3 runs (8 atoms, 5 bands): from 4 s (144 irreducible k-points) to 5 s (58 irreducible k-points) on 4 vCPUs (AMD EPYC), summing to 13 s.", "Together these used 15 vCPU-minutes."]}}